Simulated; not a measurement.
{"formula": "Hf6ON", "space_group": "P-31c", "property": "orbital make-up of the electronic states", "method": {"name": "r²SCAN, with Löwdin's projections of the states", "program": "our DFT code", "known_error": "In our tests on 61 crystals, our DFT code and VASP agreed within 0.05 eV on a centre and 1 point on a share nine times in ten, but another choice of orbitals often changes a share by 10 to 60% of itself, and typically moves a centre by 0.1 eV, or by 0.3 for an early metal's d and 0.7 for a metal's p."}, "notes": ["Our DFT code projects the states on free atoms' orbitals, made orthogonal by Löwdin's method, and our own script averages over energy, so counts and shares are approximate.", "A shell's centre is the mean energy of the middle 80% of its filled states, over all its element's atoms, and its marks are the means around their 10% and 90% points. Its count includes its share of the bonds, so a formally empty shell has one too.", "What a shell has below the lowest energy that is counted, as in the 2s bands of N, O and F, is left out, so its count can be short.", "Energies are from the Fermi level, and states are counted down to −12 eV. A shell may have gaps between its marks, so its centre is a mean and needn't be a level. Weight in a distant band can pull a mark far out, and the centre too.", "Densities of states are of both spins, and are converged to about 5%, except beside narrow peaks and in dips. Those at the Fermi level are averaged over about 0.1 eV, so beside a steep edge they take in its tail.", "The rest of the states lies in shells that aren't named, such as most elements' outer s, or in no orbital, as between the atoms. Most metals' empty p shells aren't projected on, so their neighbours' counts and shares take in part of that weight.", "These states are calculated without spin–orbit coupling, which would split Hf 5d."], "values": {"filled_shells": {"Hf 5d": {"electrons_per_atom": 2.8, "centre_eV": -1.97, "lower_mark_eV": -5.9, "upper_mark_eV": -0.5}, "O 2p": {"electrons_per_atom": 4.8, "centre_eV": -7.43, "lower_mark_eV": -7.8, "upper_mark_eV": -5.0}, "N 2p": {"electrons_per_atom": 4.1, "centre_eV": -5.36, "lower_mark_eV": -6.2, "upper_mark_eV": -2.8}}, "states_at_the_fermi_level_per_eV_per_atom": 0.61, "mean_states_per_eV_per_atom_in_ranges_from_the_fermi_level": {"−1.5 to 0 eV": 0.74, "−0.3 to 0 eV": 0.43, "0 to 0.3 eV": 0.49, "0 to 1.5 eV": 0.64}, "shares_at_the_fermi_level_percent": {"Hf 5d": 91, "N 2p": 2, "O 2p": 1, "the rest": 6}, "states_at_the_fermi_level_per_eV_per_atom_of_its_element": {"Hf 5d": 0.74, "O 2p": 0.051, "N 2p": 0.088}}, "structure": {"cell": {"a": 5.563, "c": 10.292}, "sites": [["Hf", "12i", 0.007, 0.3304, 0.1233], ["O", "2c", "1/3", "2/3", 0.25], ["N", "2b", 0, 0, 0]], "relaxed_in": "r²SCAN", "starting_structure": "a calculated one from the Alexandria database"}, "ground_state": {"method": "r²SCAN", "program": "our DFT code", "energy_above_hull_meV_per_atom": 4, "magnetic_order": "none"}, "notes_on_the_results": {"notes": ["Within 1.5 eV of the Fermi level the density of states, per eV and atom and averaged over about 0.1 eV, is highest (1.02) at −0.75 eV. It stays above half of that from −2.63 to −0.53 eV, which reaches beyond those 1.5 eV. Within 1.5 eV of the Fermi level it is lowest (0.26) at −0.25 eV."]}, "run_times": {"this_property": ["Our DFT code, r²SCAN single point with density of states (16 atoms, 256 k-points, 1,372-point k-mesh for the density of states): 62 s on 16 vCPUs (Intel Xeon)."]}}